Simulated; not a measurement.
{"formula": "C12H10N10Zn", "space_group": "P-1", "property": "relaxed structure and formation energy", "method": {"name": "r²SCAN+rVV10", "program": "dft", "known_error": "On molecular and organic crystals with hydrogen in our tests, none with a Hubbard U, it put 14 formation energies 0.1 eV per atom below their measured enthalpies, and made volumes 5% too small, on average. Its competing phases and elements may have used any of our builds. Put on one zero, their energies agreed within 0.13 meV per atom in nine of ten, but about one magnetic run in fifty ended in another state."}, "notes": ["The hull is built from a list of measured and predicted phases of these elements, in the same method. Most of those were relaxed by a learned potential and then loosely by DFT, which in a few left the potential's cell as it was.", "The formation energy leaves out zero-point energy, which matters with so much hydrogen.", "The cohesive energy is relative to free atoms, and not to free molecules.", "An organic compound can lie far above the hull and still keep, since its bonds change only over high barriers.", "The groups are judged by their atoms' distances, and leave out bonds to metals.", "A label such as C1 counts that element's sites, in the structure's order.", "The formation energy is relative to hcp Zn, graphite, N₂ molecules and H₂ molecules.", "Our list of phases has no other structure of this formula, so none was compared.", "r²SCAN makes azides too stable beside N₂. In our tests without dispersion, 11 metal azides all came out below their measured formation enthalpies (Gray and Waddington, 1956, Proc. R. Soc. Lond. A 235, 106), by 0.5 to 1.1 eV for each N₃ group. So an azide can seem stable though the real one would release energy by giving off N₂.", "In a crystal of molecules, the gap in r²SCAN+rVV10 was typically 35 to 45% narrower than by G₀W₀ in our tests."], "values": {"formation_energy_eV_per_atom": 0.082, "energy_above_hull_meV_per_atom": 275, "cohesive_energy_eV_per_atom": 4.93, "band_gap_eV": 3.41, "gap_is_direct": false, "least_direct_gap_eV": 3.45, "density_g_per_cm3": 1.76, "volume_Å3_per_atom": 10.25, "magnetic_order": "none", "covalent_groups_of_non_metals_per_formula_unit": {"C12H10N4": 1, "N3": 2}, "dimensions_of_bonding": 0, "is_polar": false, "nearest_neighbours_Å": {"C–H": 1.07, "N–N": 1.15, "C–N": 1.32, "C–C": 1.36, "Zn–N": 1.95}, "neighbours": {"Zn": "4 N at 1.95 to 2.00 Å [ZnN₄ tetrahedron, angles 105 to 114°]", "C1, C2, C4 and C10": "1 H at 1.08 Å and 2 C at 1.39 Å (C–C–C 118 to 121°)", "C3 and C12": "1 H at 1.08 Å and 2 N at 1.32 to 1.35 Å (N–C–N 110°)", "C5, C7, C9 and C11": "1 H at 1.07 to 1.08 Å, 1 C at 1.36 Å and 1 N at 1.38 Å (C–C–N 106 to 109°)", "C6 and C8": "2 C at 1.39 Å and 1 N at 1.42 Å", "N1 and N5": "1 N at 1.19 to 1.20 Å and 1 Zn at 1.95 to 1.97 Å (N–N–Zn 123 to 126°)", "N2 and N4": "2 N at 1.15 to 1.20 Å (176 to 177° apart)", "N3 and N8": "1 N at 1.15 to 1.16 Å", "N6 and N10": "2 C at 1.32 to 1.38 Å (107° apart) and 1 Zn at 1.99 to 2.00 Å", "N7 and N9": "3 C at 1.35 to 1.42 Å", "H1, H2, H3, H4, H5, H6, H7, H8, H9 and H10": "1 C at 1.07 to 1.08 Å"}, "lowest_mixture_of_other_formulas": [{"formula": "C3H6N6", "space_group": "P2_1/c", "share_of_atoms": 0.53, "formation_energy_eV_per_atom": -0.23}, {"formula": "ZnCN3H3", "space_group": "Cm", "share_of_atoms": 0.242, "formation_energy_eV_per_atom": -0.291, "structure_is_from": "our own calculations"}, {"formula": "C", "share_of_atoms": 0.227}], "energy_above_that_mixture_meV_per_atom": 275}, "structure": {"cell": {"a": 7.106, "b": 8.894, "c": 11.284, "alpha": 92.88, "beta": 104.25, "gamma": 100.29}, "sites": [["Zn", "2i", 0.2029, 0.3529, 0.2093], ["C", "2i", 0.1715, 0.24, 0.5243], ["C", "2i", 0.1803, 0.3262, 0.6321], ["C", "2i", 0.2366, 0.29, 0.9572], ["C", "2i", 0.2414, 0.1037, 0.5272], ["C", "2i", 0.25, 0.5345, 0.9931], ["C", "2i", 0.263, 0.275, 0.7441], ["C", "2i", 0.2683, 0.5111, 0.8766], ["C", "2i", 0.3244, 0.0558, 0.6403], ["C", "2i", 0.3259, 0.7908, 0.5592], ["C", "2i", 0.3382, 0.1412, 0.7497], ["C", "2i", 0.4362, 0.6845, 0.5995], ["C", "2i", 0.4525, 0.1149, 0.2666], ["N", "2i", 0.04, 0.7984, 0.7994], ["N", "2i", 0.1479, 0.86, 0.8944], ["N", "2i", 0.1957, 0.7854, 0.2516], ["N", "2i", 0.2139, 0.6641, 0.2783], ["N", "2i", 0.2337, 0.5418, 0.3134], ["N", "2i", 0.2297, 0.3953, 0.0421], ["N", "2i", 0.261, 0.3557, 0.8552], ["N", "2i", 0.2582, 0.9227, 0.9838], ["N", "2i", 0.3973, 0.9174, 0.6449], ["N", "2i", 0.426, 0.2553, 0.2922], ["H", "2i", 0.1054, 0.2774, 0.4365], ["H", "2i", 0.1172, 0.4287, 0.6295], ["H", "2i", 0.2225, 0.1681, 0.9655], ["H", "2i", 0.2054, 0.7892, 0.4799], ["H", "2i", 0.2323, 0.0368, 0.4422], ["H", "2i", 0.251, 0.6405, 0.0443], ["H", "2i", 0.2877, 0.5894, 0.8088], ["H", "2i", 0.3654, 0.0343, 0.1897], ["H", "2i", 0.4042, 0.1032, 0.8375], ["H", "2i", 0.428, 0.5711, 0.558]], "relaxed_in": "r²SCAN+rVV10", "before_relaxation": {"source": "a measured one from the Crystallography Open Database", "space_group": "P-1", "cell": {"a": 7.406, "b": 8.975, "c": 11.421, "alpha": 93.87, "beta": 105.19, "gamma": 99.15}, "sites": [["Zn", "2i", 0.1989, 0.3485, 0.2065], ["C", "2i", 0.1771, 0.2302, 0.5287], ["C", "2i", 0.1804, 0.3152, 0.6345], ["C", "2i", 0.2326, 0.2866, 0.9559], ["C", "2i", 0.2484, 0.0961, 0.5315], ["C", "2i", 0.2518, 0.5268, 0.9941], ["C", "2i", 0.2609, 0.2649, 0.7455], ["C", "2i", 0.2694, 0.5038, 0.8814], ["C", "2i", 0.3269, 0.0509, 0.6437], ["C", "2i", 0.3296, 0.7854, 0.5684], ["C", "2i", 0.3363, 0.1363, 0.7517], ["C", "2i", 0.4406, 0.6831, 0.6058], ["C", "2i", 0.4466, 0.1145, 0.268], ["N", "2i", 0.0313, 0.7991, 0.8058], ["N", "2i", 0.1472, 0.8566, 0.8966], ["N", "2i", 0.2034, 0.7797, 0.2579], ["N", "2i", 0.214, 0.6595, 0.2806], ["N", "2i", 0.223, 0.5332, 0.3108], ["N", "2i", 0.2275, 0.3897, 0.0413], ["N", "2i", 0.2581, 0.3499, 0.8567], ["N", "2i", 0.262, 0.9173, 0.9821], ["N", "2i", 0.4009, 0.9132, 0.6487], ["N", "2i", 0.4181, 0.2522, 0.2908], ["H", "2i", 0.126, 0.2634, 0.4538], ["H", "2i", 0.13, 0.4039, 0.6317], ["H", "2i", 0.2201, 0.1831, 0.963], ["H", "2i", 0.2241, 0.7714, 0.5005], ["H", "2i", 0.2432, 0.0383, 0.4596], ["H", "2i", 0.2554, 0.6211, 0.0348], ["H", "2i", 0.2859, 0.5773, 0.8296], ["H", "2i", 0.3713, 0.045, 0.2027], ["H", "2i", 0.393, 0.106, 0.8269], ["H", "2i", 0.4245, 0.5849, 0.5681]]}}, "measured": ["Measured at an unlisted temperature: a = 7.406 Å, b = 8.975 Å, c = 11.421 Å, α = 93.87°, β = 105.19° and γ = 99.15° (Xu and Shu, Acta Crystallographica E, 2006; COD 2211673). The relaxed volume is 5.8% smaller. In the measured cell, the relaxed fractional coordinates put every atom but H within 0.12 Å of its measured place, and every H within 0.31 Å. A measured place of H is often rough, above all where it was found with X-rays, which hardly see H and put it too near the atom that it is bonded to."], "notes_on_the_results": {"notes": ["DFT reaches this structure both by itself and after a learned potential has taken the relaxation's first steps. No distortion of lower symmetry was looked for, except any that an order of spins or orbitals brings, so the crystal may be unstable against one.", "Its volume ends 6% smaller than in the measured structure from which it began. The calculation leaves out thermal and zero-point expansion.", "The strongest bonds, judged by their lengths, form separate Zn₂C₂₄N₂₀H₂₀ groups, and the shortest contact between those is N–H at 2.26 Å. Between atoms other than H it is C–N at 3.14 Å.", "No moments survive from a start with parallel spins.", "The band gap is indirect, from the zone-boundary point k = (0.5, 0, 0) to a point near k = (0.3, 0.41, −0.25). The least direct gap lies at a point near k = (0.42, 0.4, −0.3). Here k is in the reciprocal axes of the conventional cell."]}, "run_times": {"relaxation_and_ground_state": ["The learned potential PET-MAD, first guess at the structure, which DFT may not use (66 atoms): 41 s on 4 vCPUs (AMD EPYC).", "r²SCAN+rVV10 single point, 2 runs (66 atoms, spin-polarised): 14 s (12 k-points) and 22 s (18 k-points) on 16 vCPUs.", "r²SCAN+rVV10 relaxation, 5 runs (66 atoms): from 10 s (18 k-points, 2 steps) to 50 s (18 k-points, 12 steps) on 16 vCPUs, summing to 2.7 min.", "r²SCAN+rVV10 single point with band energies, 3 runs (66 atoms, 18 k-points): from 16 s (bands at 15 k-points) to 47 s (bands at 96 k-points) on 16 vCPUs, summing to 1.7 min.", "Together these used 83 vCPU-minutes."]}}